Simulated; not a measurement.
{"formula": "KBiMgSe3", "space_group": "P2_1/m", "property": "electric field gradients and quadrupole couplings", "method": {"name": "r²SCAN+rVV10", "program": "dft", "known_error": "In our tests on 74 crystals, 83 quadrupole couplings of various elements lay typically 10% from the measured ones, and within 25% four times in five, though small ones can be far off."}, "notes": ["The gradients are for atoms at rest. Vzz is the tensor's principal value of largest size. A coupling is the size of eQVzz/h, for the isotope's tabulated quadrupole moment Q (Stone, IAEA, INDC(NDS)-0833, 2021, and for Bi arXiv:2503.19488). A site's number counts its element's sites in the structure's order. The gradients are calculated with harder PAW data than usual, which can change the gradients at elements other than Bi by about a tenth.", "Spin–orbit coupling is left out, which can move the gradients at and beside Bi. In our tests it moved some heavy elements' by next to nothing, and Bi's in Bi₂Se₃ by over half.", "The remaining notes are on the crystal's structure and ground state.", "Without spin–orbit coupling, the gap in r²SCAN+rVV10 of a compound of Pb, Bi or Po can be far wider than the real one, as it is in PbTe and Bi₂Te₃.", "With spin–orbit coupling a gap in r²SCAN+rVV10 is usually too narrow, so it needn't be nearer the real one than the gap without."], "structure": {"cell": {"a": 9.164, "b": 4.257, "c": 9.713, "beta": 104.19}, "sites": [["K", "2e", 0.1931, 0.25, 0.2297], ["Bi", "2e", 0.6639, 0.25, 0.1293], ["Mg", "2e", 0.0918, 0.25, 0.608], ["Se", "2e", 0.1168, 0.25, 0.8749], ["Se", "2e", 0.5558, 0.25, 0.8395], ["Se", "2e", 0.8042, 0.25, 0.4825]], "relaxed_in": "r²SCAN+rVV10", "starting_structure": "a calculated one from the Alexandria database"}, "values": {"sites": {"K": {"Vzz_1e21_V_per_m2": -0.26, "asymmetry": 0.29, "isotope": "39K", "quadrupole_coupling_size_MHz": 0.386, "highest_NQR_line_MHz": 0.196}, "Bi": {"Vzz_1e21_V_per_m2": -14.3, "asymmetry": 0.18, "Vzz_axis": "towards a neighbouring Se", "isotope": "209Bi", "quadrupole_coupling_size_MHz": 146, "highest_NQR_line_MHz": 24.3}, "Mg": {"Vzz_1e21_V_per_m2": 0.69, "asymmetry": 0.38, "isotope": "25Mg", "quadrupole_coupling_size_MHz": 3.31, "highest_NQR_line_MHz": 0.967}, "Se1": {"Vzz_1e21_V_per_m2": -11.1, "asymmetry": 0.33}, "Se2": {"Vzz_1e21_V_per_m2": 13.2, "asymmetry": 0.01}, "Se3": {"Vzz_1e21_V_per_m2": -2.87, "asymmetry": 0.57}}}, "ground_state": {"method": "r²SCAN+rVV10", "program": "dft", "energy_above_hull_meV_per_atom": 54, "magnetic_order": "none"}, "notes_on_the_results": {"notes": ["By Löwdin's projections, Bi's p orbital along the axis of Vzz holds 0.79 electrons, and the two across it 0.76 each on average. These counts move charge from anions to cations, so they compare only between sites with like neighbours, and to about 0.03 electron. In our tests an imbalance of under 0.2 electron followed the gradient poorly."]}, "run_times": {"this_property": ["r²SCAN+rVV10 single point with electric field gradients (12 atoms, 100 k-points, 800 eV cutoff): 44 s on 16 vCPUs (Intel Xeon).", "r²SCAN+rVV10 single point (12 atoms, 100 k-points): 22 s on 16 vCPUs (Intel Xeon).", "Together these used 18 vCPU-minutes."]}}